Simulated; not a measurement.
{"formula": "EuB6", "space_group": "Pm-3m", "property": "relaxed structure and ground state", "method": {"name": "r²SCAN+rVV10", "program": "dft", "in_general": "The crystal is relaxed with density functional theory in a plane-wave PAW code, using r²SCAN+rVV10, with spin. That is r²SCAN, a meta-GGA functional, with the nonlocal rVV10 term for dispersion forces. DFT starts from a learned potential's guess (PET-MAD or PET-OMat) where that lies near the starting structure, and from the starting structure too where the guess goes far. A few collinear magnetic orders are tried wherever a moment survives, and the relaxation keeps the starting symmetry unless such an order lowers it. All this is at 0 K, for perfectly ordered crystals, without zero-point energy, spin–orbit coupling or a Hubbard U.", "caveats": ["r²SCAN puts Eu's filled 4f levels too high, which narrows the gap of a compound of divalent Eu or closes it, and its volume can be 5% too small. It also binds trivalent Eu too weakly, by about 0.6 eV for each Eu atom beyond its usual error, in our test against measurement."]}, "notes": ["r²SCAN puts Eu's filled 4f levels too high, which narrows the gap of a compound of divalent Eu or closes it, and its volume can be 5% too small. It also binds trivalent Eu too weakly, by about 0.6 eV for each Eu atom beyond its usual error, in our test against measurement."], "structure": {"cell": {"a": 4.145}, "sites": [["Eu", "1a", 0, 0, 0], ["B", "6f", 0.2013, 0.5, 0.5]], "relaxed_in": "r²SCAN+rVV10", "starting_structure": "a measured one from the Crystallography Open Database", "before_relaxation": {"space_group": "Pm-3m", "cell": {"a": 4.19}, "sites": [["Eu", "1a", 0, 0, 0], ["B", "6f", 0.2043, 0.5, 0.5]]}}, "values": {"volume_Å3_per_atom": 10.17, "density_g_per_cm3": 5.06, "formation_energy_eV_per_atom": -0.558, "cohesive_energy_eV_per_atom": 6.3, "band_gap_eV": 0.0, "magnetic_order": "ferromagnetic", "net_spin_moment_μB_per_formula_unit": 6.84, "largest_atomic_spin_moment_μB": 6.72}, "measured": ["Measured at an unlisted temperature: a = 4.190 Å (Tarascon et al., Solid State Communications, 1981; COD 1008905). The relaxed volume is 3.2% smaller. In the measured cell, the relaxed fractional coordinates put every atom within 0.02 Å of its measured place."], "notes_on_the_results": {"notes": ["Relaxed EuB₆: space group Pm-3m, 7 atoms in the primitive cell, 10.17 Å³ per atom, 5.06 g/cm³", "Neighbours: Eu has 24 B at 3.05 Å. B has 5 B (1 at 1.67 and 4 at 1.75 Å) and 4 Eu at 3.05 Å.", "Formation energy: −0.558 eV per atom, from distorted bcc Eu (space group Cmme, antiferromagnetic in r²SCAN+rVV10) and α-rhombohedral B (space group R-3m).", "Magnetism: ferromagnetic, with a net moment of 6.84 μB per formula unit (μ₀M = 1.119 T). The moments within atomic spheres, whose radii are about 0.4 of each atom's shortest bond and so grow with it, are Eu 6.72 μB.", "This is the lowest state found from four collinear starts. On the structure relaxed from parallel spins, rougher runs with fewer k-points give the states these energies in meV per Eu, by the share of Eu–Eu pairs that are opposed: parallel, 0; 2/3 at 4.15 Å, +0.3; 1/3 at 4.15 Å, +2.3; all at 4.15 Å, +7.3. With the full k-points, and relaxed only where that promised a gain, the best other state lies 4.0 meV per Eu higher.", "Band gap (r²SCAN+rVV10): none, so it is a metal. Its electrons could fill whole bands, but these overlap the next by at least 0.79 eV. The density of states at the Fermi level, averaged over about 0.1 eV, is 0.27 per eV per atom. Its spin polarisation is 85%, in favour of the majority spin."]}, "run_times": {"this_calculation": ["r²SCAN+rVV10 single point, 7 runs (spin-polarised): from 5 s (7 atoms, 128 k-points) to 28 s (14 atoms, 216 k-points, light settings) on 4 vCPUs, summing to 2.0 min.", "r²SCAN+rVV10 single point (14 atoms, 686 k-points, spin-polarised): 9 s on 16 vCPUs (AMD EPYC).", "r²SCAN+rVV10 relaxation (7 atoms, 9×9×9 k-mesh, spin-polarised, 5 steps): 15 s on 16 vCPUs (AMD EPYC).", "r²SCAN+rVV10 single point with band energies (7 atoms, 1,372 k-points, bands at 118 k-points, spin-polarised): 6 s on 16 vCPUs (AMD EPYC).", "Together these used 16 vCPU-minutes."]}}